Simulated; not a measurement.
{"formula": "MgAl2Se4", "space_group": "R-3m", "property": "point defect", "of": {"defect": "Se on Al's site"}, "method": {"name": "r²SCAN+rVV10 supercell at one k-point, searched from several starting structures in PBEsol, corrected for its size, and set against HSE06's band edges", "program": "VASP 6.6.1, with our DFT code for the band edges and the permittivity, and pydefect 0.10.1 for the correction", "known_error": "This sort of defect wasn't checked systematically, but donors' levels deeper than 0.1 eV were 0.4 eV from measured ones on average, and anion vacancies' 0.6 eV, and localised holes were up to 0.8 eV too deep; formation energies were 0.5 eV off for Schottky and Frenkel pairs, nearly all in halides, and a like calculation of neutral oxygen vacancies was 0.8 eV off."}, "notes": ["Charges from +3 to −3 were calculated, in a supercell of 49 atoms whose images lie 10.3 Å apart. There, at one mean-value k-point, away from Γ, VASP relaxed 28 defect structures with PBEsol, and then, with r²SCAN+rVV10, the best at each charge that the defect held. A relaxation stops, often at its first step in the second functional, once it is predicted to gain under 4 meV more in the first or 8 meV in the second, and that gain is counted. One that runs out of steps may have up to 50 meV left. The size correction (after Kumagai and Oba) uses a static permittivity of 6.4 to 9.0 by axis.", "The remaining notes are on the crystal's structure and ground state.", "The gap in r²SCAN+rVV10 is typically 20 to 30% too narrow, by our tests."], "caution": "Some of these results are doubtful; see the notes after them.", "values": {"host_band_gap_eV": 2.08, "stable_charges": [1, 0, -1, -3], "further_charges_may_be_stable": true, "transition_levels": [{"charges": "+1/0", "above_valence_band_eV": null, "below_conduction_band_eV": null}, {"charges": "0/-1", "above_valence_band_eV": 0.75, "below_conduction_band_eV": 1.33, "kind": "hole localised at the defect"}, {"charges": "-1/-3", "above_valence_band_eV": 1.72, "below_conduction_band_eV": 0.36}], "formation_energy_with_fermi_level_at_valence_band_top_eV": {"+1": 1.26, "0": 1.26, "-1": 2.01, "-2": 3.76, "-3": 5.44}, "formation_energy_with_fermi_level_in_mid_gap_eV": 0.97, "growth_for_these_energies": {"favours_the_defect": "most", "chemical_potentials_from_elements_at_0_K_eV": {"Se": -0.07, "Al": -2.39}, "in_equilibrium_with": ["solid Al₂Se₃ (structure by analogy)", "solid MgSe from the Materials Project", "solid MgSe₂ from the Materials Project"]}, "opposite_growth": {"chemical_potentials_from_elements_at_0_K_eV": {"Se": -1.66, "Al": 0.0}, "in_equilibrium_with": ["elemental Al", "solid Al₂Se₃ (structure by analogy)"], "adds_to_formation_energy_eV": 3.98}, "unpaired_electrons": {"+1": 0, "0": 1, "-1": 0, "-3": 0}, "capture_of_a_carrier": {"charge_before": 0, "captures": "electron", "zero_phonon_line_eV": 1.33, "relaxation_energy_eV": 0.58, "mean_phonon_energy_meV": 26, "huang_rhys_factor": 22.5, "classical_barrier_to_nonradiative_capture_eV": 0.25, "emission_peak_if_radiative_eV": 0.76, "emission_width_at_300_K_eV": 0.42}}, "structure": {"cell": {"a": 3.875, "c": 38.693}, "sites": [["Mg", "3a", 0, 0, 0], ["Al", "6c", 0, 0, 0.2372], ["Se", "6c", 0, 0, 0.1234], ["Se", "6c", 0, 0, 0.2962]], "relaxed_in": "r²SCAN+rVV10", "starting_structure": "a calculated one from the Materials Project"}, "ground_state": {"method": "r²SCAN+rVV10", "program": "our DFT code", "energy_above_hull_meV_per_atom": 23, "magnetic_order": "none"}, "notes_on_the_results": {"notes": ["Aligned by the mean electrostatic potential, HSE06's valence-band top lies 0.32 eV below r²SCAN+rVV10's, and its conduction-band bottom 0.03 eV above r²SCAN+rVV10's, whose gap is 1.73 eV with the supercell's settings. Unless it is said below, a deep level stays put while those edges move, so its depth changes by that edge's shift.", "The level (+1/0) isn't settled, since if the localised hole comes out too deep, it comes out too near the valence band. The crossing (+1/−1) doesn't depend on that, and lies 0.38 eV above the valence-band top. At the level (0/−1) the hole is localised on a pair of Se that were 3.48 Å apart. Its energy is taken from the orbital that it empties, in the distorted cell with that orbital filled, since r²SCAN would spread it out, and moves with the valence-band top from r²SCAN to HSE06. The level (−1/−3) takes more than one electron at once, but there the charge −2 lies 0.03 eV higher, so near that a negative U isn't shown.", "At a charge of +1, it has 2 Se at 2.22 to 2.68 Å, where Al had 4 Se at 2.29 to 2.47 Å (of which 2 Se are now 2.76 to 2.86 Å away). At a charge of −1, it has 3 Se at 2.35 to 2.68 Å, where Al had 4 Se at 2.29 to 2.47 Å (of which 1 Se is now 3.48 Å away), and lies 0.8 Å off the site. At a charge of −3, it has 2 Se at 2.47 to 2.75 Å and 2 Al at 2.54 to 2.57 Å, where Al had 4 Se at 2.29 to 2.47 Å (of which 2 Se are now 3.50 to 3.57 Å away), and lies 1.2 Å off the site, and one Se atom has moved 1.1 Å away from the defect's site. At a charge of 0 the defect has the localised hole. It is shared by two Se, which close from 3.48 to 3.15 Å and hold 40% and 26% of its orbital.", "These energies put the crystal 3 meV per atom above its competing phases of other formulas, which is within the functional's error, so it is taken as level with them, which narrows the chemical potentials' range or fixes them.", "At a charge of 0 the defect can capture an electron from the conduction-band bottom, which frees 1.33 eV. The atoms then move, by 3.7 amu^½ Å in mass-weighted distance, and give 0.58 eV to phonons, so the emission peaks at 0.76 eV. Of that relaxation, 0.15 eV is the correction for the cell's size, mostly for the ions' polarisation beyond it. The motion and its forces are only those within the cell. By the forces that set off that motion, the phonons' mean energy is 26 meV, and so the Huang–Rhys factor is 23. That makes the band 0.29 eV wide at half its height in the cold, and 0.42 eV at 300 K. The two states' parabolas cross 0.25 eV up, which is the classical barrier to capture without light. Any error in HSE06's gap passes into these energies. Stiff modes rule the phonons' mean energy, so the Huang–Rhys factor is a lower bound. In our tests in GaN, this method's emission peaks were 0.15 to 0.9 eV too low.", "These numbers aren't settled, and are only for information. Counted from the valence-band top, the runs put the level (+1/0) at 0.00 eV.", "With the Fermi level less than 0.27 eV below the conduction-band bottom its energy is below zero, so it would form until it had pushed the Fermi level back.", "The size correction reaches 2.0 eV, so the energy at a charge of −3 is less sure. Only the nearest neighbours are listed, so longer bonds may be left out.", "The remaining notes are on the crystal's structure and ground state.", "The crystal lies 23 meV per atom above another structure of this formula, one built by analogy with a form of ZnAl₂Se₄, in space group I-4."]}, "run_times": {"this_property": ["Our DFT code, r²SCAN single point, 2 runs (7 atoms): 10 s (256 k-points) and 11 s (64 k-points) on 4 vCPUs.", "Our DFT code, r²SCAN single point with band energies, 3 runs (7 atoms): from 6 s (128 k-points, bands at 4 k-points) to 9 s (64 k-points, bands at 59 k-points) on 4 vCPUs, summing to 23 s.", "Our DFT code, HSE06 single point with band energies (7 atoms, 64 k-points, bands at 2 k-points): 21 s on 16 vCPUs (AMD EPYC).", "Our DFT code, r²SCAN DFPT Γ-point phonons, permittivity and Born charges with their ground state (7 atoms, 98 k-points, 392-point k-mesh for the density and further k-points of its own for the field's response): 3.4 min on 4 vCPUs (Intel Xeon Platinum 8259CL).", "pydefect, finite-size charge corrections, 37 runs: 2 to 4 s each on 4 vCPUs, summing to 93 s.", "Its runs, timed or not, include those on the perfect crystal, and any on an element, but not those behind its hull of competing phases."]}}